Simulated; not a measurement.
{"formula": "MgTaV2O6", "space_group": "P1", "property": "spontaneous polarisation and its reversal", "method": {"name": "r²SCAN+U (U = 1 eV on V), with a search for a non-polar structure from which the Berry phase could be followed, at 0 K", "program": "The DFT code, with our own scripts for that search", "known_error": "The error of these figures isn't known, since our tests against measurement counted no such run."}, "notes": ["Of six far references that were found, DFT was given only the two that a learned potential, PET-OMat, chose after relaxing each itself. No value here is the potential's.", "References were sought only in the cell of the crystal's magnetic order. An antipolar order that needs a larger cell wasn't tried, and could lie far lower, even below the crystal.", "The search can miss a real ferroelectric, as in our tests it did NaNO₂, which reverses by turning its groups.", "The values leave out spin–orbit coupling.", "The remaining notes are on the crystal's structure and ground state.", "In our tests on oxides, the gap in r²SCAN with a U missed measured ones by 0.5 eV on average, and was about as often too wide as too narrow.", "r²SCAN+U can choose the wrong magnetic order, or give one to a crystal that really has none.", "With a U, an order of the d orbitals can distort a crystal far more than it really does."], "caution": "Some of these results are doubtful; see the notes after them.", "structure": {"cell": {"a": 5.128, "b": 5.149, "c": 5.522, "alpha": 62.7, "beta": 89.69, "gamma": 60.25}, "sites": [["Mg", "1a", 0, 0, 0], ["Ta", "1a", 0.502, 0.9885, 0.5125], ["V", "1a", 0.2045, 0.5867, 0.6146], ["V", "1a", 0.7043, 0.5929, 0.1075], ["O", "1a", 0.121, 0.0919, 0.3179], ["O", "1a", 0.3077, 0.0791, 0.8108], ["O", "1a", 0.4287, 0.455, 0.3192], ["O", "1a", 0.6128, 0.4913, 0.8163], ["O", "1a", 0.7902, 0.785, 0.3194], ["O", "1a", 0.897, 0.7876, 0.8185]], "relaxed_in": "r²SCAN+U (U = 1 eV on V)", "starting_structure": "a calculated one from the Alexandria database"}, "values": {"spontaneous_polarisation_μC_per_cm2": null, "switching_barrier_upper_bound_meV_per_atom": null, "polar_well_depth_upper_bound_meV_per_atom": null, "ideal_switching_field_upper_bound_MV_per_cm": null}, "ground_state": {"method": "r²SCAN+U", "program": "dft", "energy_above_hull_meV_per_atom": 32, "magnetic_order": "antiferromagnetic"}, "notes_on_the_results": {"notes": ["This run failed a check, so its figures are only in these notes, as calculated, and aren't given as values. The non-polar structure that was found is so distant that, without a firm path to it, it says little of the polar well.", "No polarisation or barrier is given. The reference is a non-polar structure halfway to the reversed crystal, but its moments aren't the crystal's. Each atom is taken straight to a nearby place of its kind in the reversed copy, so routes on which a group turns far, and most on which layers slide, aren't tried.", "Relaxed with its symmetry held, the reference has space group P-1, and came out 332 meV per atom above the crystal.", "With its own axes and origin, it has a = 5.542 Å, b = 5.819 Å, c = 5.836 Å, alpha = 119.64°, beta = 116.75° and gamma = 90.74°, with Mg at 1a (0, 0, 0), Ta at 1e (0.5, 0.5, 0), V at 1f (0.5, 0, 0.5), V at 1h (0.5, 0.5, 0.5), O at 2i (0.2638, 0.2528, 0.5293), O at 2i (0.2839, 0.278, 0.0531) and O at 2i (0.2846, 0.7762, 0.0729).", "Another reference, in space group P-1, lies 353 meV per atom above the crystal. It gives no polarisation, since its moments aren't the crystal's.", "The reference lies so high that it says little of how firmly the crystal is polar, and no depth is given for the polar well.", "The search found only far references, which take a large shear, or a shift of over 1.2 Å for some atom or 0.56 Å as a root mean square. A real crystal may well not switch by so long a route.", "With a U this crystal's electrons have several states, which weren't searched again in the reference. That could therefore lie lower, so its energy, the well's depth and the field aren't given as values. Where a reference slides back into the crystal, it is relaxed again from a symmetric filling of the orbitals, which can leave it tens of meV per atom too high.", "The remaining notes are on the crystal's structure and ground state.", "The crystal's relaxation began in space group R3 with 10 atoms in the primitive cell, and didn't keep that symmetry.", "Against the structure on which the magnetic orders were first compared, the lowest one's relaxation strains the crystal by up to 1.1%."]}, "run_times": {"this_property": ["The learned potential PET-OMat, screening of polarisation-switching paths (20 atoms, 6 paths): 39 s on 4 vCPUs (AMD EPYC).", "r²SCAN+U relaxation, 6 runs (20 atoms, spin-polarised): from 33 s (75 k-points, 7 steps) to 4.5 min (108 k-points, 16 steps) on 16 vCPUs, summing to 11 min.", "r²SCAN+U single point with band energies, 6 runs (20 atoms, 168 k-points, spin-polarised): from 31 s (bands at 15 k-points) to 84 s (bands at 276 k-points) on 16 vCPUs, summing to 5.9 min.", "Together these used 4.7 vCPU-hours."]}}